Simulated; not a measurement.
{"formula": "Hf3O3N2", "space_group": "Cmc2_1", "property": "Seebeck coefficient against doping and temperature", "of": {"carriers": "electrons"}, "method": {"name": "Boltzmann equation at a constant relaxation time, on r²SCAN's bands with spin–orbit coupling", "program": "The DFT code and BoltzTraP2 26.3.1", "known_error": "In our only tests with gaps over 1 eV in r²SCAN, on three oxides and TiCoSb, whose gaps reach 2.2 eV, it fell short of all 14 measured coefficients, typically by a third. Our checks add no k-points between the lines that a note describes, so a value can occasionally be off by several times what they show, above all where many bands cross near an edge, as in a supercell."}, "notes": ["Each mass is that of one parabolic band with as many electrons and the same conductivity or Seebeck coefficient.", "The values without an axis are for grains of all orientations side by side.", "While one sign of carrier conducts, the coefficient depends on how the relaxation time changes with energy, and not on its length. The second set of values has scattering in proportion to the density of states, which in doped crystals missed measurements by more, nearly always falling short, and sometimes had the wrong sign.", "Doping only moves the Fermi level in the static crystal's bands, which is crude at 10²¹ per cm³. Phonon drag and polarons are left out, and whether the crystal can be so doped or so heated isn't calculated.", "The remaining notes are on the crystal's structure and ground state.", "The gap in r²SCAN is typically 20 to 30% too narrow, by our tests."], "caution": "Some of these results are doubtful; see the notes after them.", "values": {"net_doping_per_cm3": [1e+18, 1e+19, 1e+20, 1e+21], "seebeck_coefficient_microvolt_per_K": {"300 K": [-656, -459, -266, -100], "600 K": [-742, -544, -347, -158], "900 K": [-785, -586, -388, -194]}, "seebeck_coefficient_with_scattering_by_density_of_states_microvolt_per_K": {"300 K": [-594, -397, -208, -73], "600 K": [-692, -494, -299, -122], "900 K": [-740, -542, -344, -154]}, "seebeck_coefficient_by_axis_microvolt_per_K": {"a": {"300 K": [-660, -462, -269, -104], "600 K": [-749, -550, -353, -165], "900 K": [-791, -593, -395, -200]}, "b": {"300 K": [-638, -440, -247, -89], "600 K": [-724, -526, -329, -143], "900 K": [-768, -569, -371, -178]}, "c": {"300 K": [-669, -471, -276, -91], "600 K": [-734, -536, -338, -141], "900 K": [-772, -574, -375, null]}}, "conductivity_over_relaxation_time_1e18_per_ohm_m_s": {"300 K": [0.018, 0.18, 1.8, 18], "600 K": [0.017, 0.17, 1.7, 17], "900 K": [0.016, 0.16, 1.6, 15]}, "conductivity_over_relaxation_time_by_axis_1e18_per_ohm_m_s": {"a": {"300 K": [0.035, 0.35, 3.5, 36], "600 K": [0.035, 0.35, 3.5, 34], "900 K": [0.033, 0.33, 3.3, 32]}, "b": {"300 K": [0.011, 0.11, 1.1, 9.0], "600 K": [0.0092, 0.092, 0.9, 8.1], "900 K": [0.0077, 0.077, 0.76, 6.9]}, "c": {"300 K": [0.0078, 0.078, 0.8, 8.5], "600 K": [0.0076, 0.076, 0.76, 7.1], "900 K": [0.0066, 0.066, 0.65, null]}}, "fermi_level_above_the_conduction_band_bottom_eV": {"300 K": [-0.13, -0.07, 0.0, 0.1], "600 K": [-0.31, -0.19, -0.07, 0.08], "900 K": [-0.52, -0.34, -0.16, 0.04]}, "conductivity_mass_in_electron_masses": {"300 K": [1.6, 1.6, 1.6, 1.6], "600 K": [1.6, 1.6, 1.6, 1.7], "900 K": [1.8, 1.8, 1.8, 1.9]}, "seebeck_mass_in_electron_masses": {"300 K": [3.5, 3.5, 3.6, 3.6], "600 K": [3.4, 3.4, 3.4, 3.3], "900 K": [3.2, 3.2, 3.2, 3.0]}, "highest_power_factor_over_relaxation_time_1e10_W_per_m_K2_s": {"300 K": 19, "600 K": 41, "900 K": 56}, "doping_at_that_power_factor_per_cm3": {"300 K": 6e+20, "600 K": 9e+20, "900 K": 1e+21}, "seebeck_coefficient_at_that_power_factor_microvolt_per_K": {"300 K": -135, "600 K": -164, "900 K": -194}, "gap_of_these_bands_eV": 3.71}, "structure": {"cell": {"a": 3.939, "b": 10.621, "c": 10.708}, "sites": [["Hf", "4a", 0, 0.1362, 0], ["Hf", "4a", 0, 0.1363, 0.3851], ["Hf", "4a", 0, 0.1847, 0.6949], ["O", "4a", 0, 0.0438, 0.5631], ["O", "4a", 0, 0.2455, 0.2066], ["O", "4a", 0, 0.309, 0.8646], ["N", "4a", 0, 0.0475, 0.8316], ["N", "4a", 0, 0.294, 0.5213]], "relaxed_in": "r²SCAN", "starting_structure": "a calculated one from the Alexandria database"}, "ground_state": {"method": "r²SCAN", "program": "dft", "energy_above_hull_meV_per_atom": 89, "magnetic_order": "none"}, "notes_on_the_results": {"notes": ["The bands have a gap of 3.71 eV, against a gap of 3.73 eV without spin–orbit coupling.", "Within 0.3 eV of their bottom, the conduction bands have minima at the zone-boundary point k = (0, 1, 0) (one valley), at a point near k = (0.5, 0, 0) (2 valleys, in one spin–orbit branch, 0.01 eV higher), at a point near k = (0.5, 0, 0) (2 valleys, in one spin–orbit branch, 0.04 eV higher), at the zone-boundary point k = (0, 1, 0.5) (one valley, 0.04 eV higher) and further off at other points. Here k is in the reciprocal axes of the conventional cell. Valleys with a barrier of under 15 meV between them count as one. Where the coupling parts the spins, a valley that is named for a point may lie beside it. Where two bands cross, the interpolation can make the crossing look like a valley.", "The sums count the calculated bands' states within 1.2 eV of the band edges, with BoltzTraP2's limit on the Fermi function's argument (fd._FD_XMAX) set to 60. For the second set, our script finds the mean squared velocity at each energy in bins of 0.005 meV, on up to eight randomly shifted k-meshes.", "BoltzTraP2 interpolated the bands from 433 k-points that symmetry leaves distinct, and misses further points near the edges by about 1 meV. The crystal's lattice planes lie up to 10.7 Å apart, so each k-point near a band edge was put on a line of 12 across the zone, at right angles to those planes. As a check, the sums were repeated with lines of half as many, and with a Fourier series that is smoother from one line to the next, each time with other random shifts. That changes the given tables of Seebeck coefficients and conductivities by 5% or less, with a coefficient's size taken as at least 86 μV/K and at most 500. Any that it changes by over 5%, or doesn't give, is null, as is an axis's coefficient wherever its conductivity is. So is any mass or power factor that rests on one, or itself changes by over 10%, or whose best doping isn't settled.", "The highest power factor is sought among the dopings of 10¹⁷ to 10²¹ per cm³ that give the coefficient the carriers' own sign, and leave the Fermi level within 0.5 eV of the gap. At 900 K it is still rising at one of those limits.", "The remaining notes are on the crystal's structure and ground state.", "The crystal lies 89 meV per atom above another structure of this formula, one from our own calculations in space group Cmc2_1 too but with its atoms arranged differently."]}, "run_times": {"this_property": ["r²SCAN+SOC single point with band energies, 3 runs (16 atoms, 48 k-points): from 29 s (bands at 40 k-points) to 2.3 min (bands at 165 k-points) on 16 vCPUs, summing to 3.4 min.", "r²SCAN+SOC single point with band energies, 2 runs (16 atoms, 48 k-points, bands at 135 k-points): 3.5 to 4.1 min each on 16 vCPUs (Intel Xeon).", "BoltzTraP2, band interpolation and Boltzmann transport, 3 runs (16 atoms, 28 bands): from 35 s (231 irreducible k-points) to 40 s (433 irreducible k-points) on 4 vCPUs (AMD EPYC), summing to 1.9 min.", "BoltzTraP2, band interpolation and search for valleys (16 atoms, 28 bands, 169 irreducible k-points): 3 s on 4 vCPUs (Intel Xeon).", "Together these used 3.1 vCPU-hours."]}}